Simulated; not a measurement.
{"formula": "ZnF2", "space_group": "P4_2/mnm", "property": "the optical frequencies, with the atoms that move in each", "method": {"name": "lattice dynamics at Γ, starting from the crystal as relaxed in PBE", "program": "our DFT code", "run_in": "PBE", "as_run": ["Our DFT code calculated the vibrations at Γ by perturbation theory in PBE, for the relaxed crystal."], "in_general": "The harmonic frequencies at the zone centre of the primitive cell are calculated in the ground state's own method and magnetic order, for a metal or an insulator. They leave out the longitudinal shift, anharmonicity and the rest of the zone, so they can't show that a crystal is stable. Against 15 or more crystals' measurements, r²SCAN's and HSE06's highest frequency was typically 2 or 3% off, more if soft. Our DFT code gives the force constants, or VASP the forces on displaced atoms, from which our own scripts take them. The scripts impose the crystal's symmetry and the acoustic sum rule, and find the modes."}, "notes": ["Our DFT code calculated the vibrations at Γ by perturbation theory in PBE, for the relaxed crystal."], "structure": {"cell": {"a": 4.801, "c": 3.174}, "sites": [["Zn", "2a", 0, 0, 0], ["F", "4f", 0.3044, 0.3044, 0]], "relaxed_in": "PBE", "starting_structure": "a measured one from the Crystallography Open Database"}, "values": {"lowest_optical_vibration_at_Γ_in_cm⁻¹": 71, "highest_vibration_at_Γ_without_the_longitudinal_shift_in_cm⁻¹": 480}, "notes_on_the_results": {"notes": ["Optical vibrations at Γ in cm⁻¹, each with the element that has the largest share of its kinetic energy: 71 (100% F), 114 (85% Zn), 160 (×2, 73% F), 222 (×2, 100% F), 225 (×2, 98% Zn), 238 (100% F), 273 (63% F), 306 (100% F), 332 (85% F), 345 (×2, 89% F), 480 (100% F). In a polar crystal these are the transverse frequencies.", "Each element's frequency in cm⁻¹, if one of its atoms moved in every primitive cell, all in step, with the other atoms held, as a root mean square over sites and directions: Zn 181 and F 270. That leaves out the forces between an atom and its own copies, the nearest 3.2 Å away, so an atom that moved alone could be far faster. The root mean square of all the frequencies at Γ, with the three acoustic ones as zero, is 244 cm⁻¹."]}, "run_times": {"this_calculation": ["Our DFT code, PBE DFPT Γ-point phonons with their ground state (6 atoms, 175 k-points): 15 s on 4 vCPUs (Intel Xeon)."]}}